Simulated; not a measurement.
{"formula": "AmSi2O2N2", "space_group": "P1", "property": "relaxed structure and formation energy", "method": {"name": "r²SCAN", "program": "dft", "known_error": "On compounds of Pa to Cm in our tests, with or without rVV10, it missed over 50 measured formation enthalpies by 0.07 to 0.08 eV per atom and 147 volumes by 2.2% on average."}, "notes": ["DFT took every step of the relaxation. No distortion of lower symmetry was looked for, except any that an order of spins or orbitals brings, so the crystal may be unstable against one.", "The values with spin–orbit coupling rest on a further run, with no atom moved and the spins started along c. All the others leave it out. With Pa to Cm we haven't tested the coupling's effect on the formation energy against measurement, and it can differ much between functionals and between programs.", "The hull is built from a list of measured and predicted phases of these elements, in the same method. Most of those were relaxed by a learned potential and then loosely by DFT, which in a few left the potential's cell as it was.", "In our tests the cohesive energies of Th to Cm missed by up to 1 eV per atom.", "The density takes Am's mass number as 243.", "A label such as Am1 counts that element's sites, in the structure's order.", "Rough estimates, from structures that learned potentials relaxed, put some other structures of this formula higher, and DFT didn't calculate them.", "Nearly all the compounds of Am from which the hull is built are copies of like elements' compounds, so a missing competing phase is likelier than usual.", "A partly filled 5f shell has several states in r²SCAN, and a calculation can end in one that is up to 0.1 eV per atom above the lowest, with another gap and another ranking of the magnetic orders. In our tests against measurement, r²SCAN bound trivalent americium too weakly, by about 0.8 eV for each Am atom, and tetravalent by 0.4. So it can make americium divalent where it really isn't.", "The moments on americium are the spins alone, without the orbital moment. In trivalent americium, the usual kind, the orbital moment cancels the spin, so americium may really have no moment.", "Americium has no stable isotope, so this crystal is radioactive.", "With spin–orbit coupling a gap in r²SCAN is usually too narrow, so it needn't be nearer the real one than the gap without.", "r²SCAN can choose the wrong magnetic order, or give one to a crystal that really has none."], "caution": "Some of these results are doubtful; see the notes after them.", "structure": {"cell": {"a": 7.104, "b": 7.302, "c": 7.253, "alpha": 88.71, "beta": 84.77, "gamma": 75.97}, "sites": [["Am", "1a", 0, 0, 0], ["Am", "1a", 0.0152, 0.0102, 0.5091], ["Am", "1a", 0.5213, 0.8995, 0.7472], ["Am", "1a", 0.5345, 0.9108, 0.2582], ["Si", "1a", 0.1473, 0.3575, 0.1837], ["Si", "1a", 0.2308, 0.3549, 0.7724], ["Si", "1a", 0.3507, 0.552, 0.4373], ["Si", "1a", 0.4349, 0.5556, 0.0235], ["Si", "1a", 0.6494, 0.3481, 0.6853], ["Si", "1a", 0.7398, 0.3527, 0.2733], ["Si", "1a", 0.8442, 0.5615, 0.9309], ["Si", "1a", 0.9327, 0.562, 0.5217], ["O", "1a", 0.2018, 0.1387, 0.2473], ["O", "1a", 0.2012, 0.1424, 0.7586], ["O", "1a", 0.3326, 0.7663, 0.5053], ["O", "1a", 0.3311, 0.7784, 0.0169], ["O", "1a", 0.7329, 0.1345, 0.7545], ["O", "1a", 0.751, 0.1296, 0.2627], ["O", "1a", 0.782, 0.7797, 0.9961], ["O", "1a", 0.8009, 0.7741, 0.5026], ["N", "1a", 0.0158, 0.5213, 0.7413], ["N", "1a", 0.138, 0.5146, 0.364], ["N", "1a", 0.2926, 0.4016, 0.991], ["N", "1a", 0.4171, 0.3894, 0.6131], ["N", "1a", 0.5193, 0.506, 0.2426], ["N", "1a", 0.6348, 0.5131, 0.8583], ["N", "1a", 0.7999, 0.3947, 0.4934], ["N", "1a", 0.9144, 0.4035, 0.1092]], "relaxed_in": "r²SCAN", "before_relaxation": {"source": "a guess, made by putting other elements into another crystal's structure, with its cell estimated from like compounds, by learned potentials and a fit to DFT's volumes", "space_group": "P1", "cell": {"a": 7.069, "b": 7.246, "c": 7.262, "alpha": 88.77, "beta": 84.72, "gamma": 76.02}, "sites": [["Am", "1a", 0, 0, 0], ["Am", "1a", 0.0097, 0.0119, 0.5069], ["Am", "1a", 0.5211, 0.8948, 0.7458], ["Am", "1a", 0.5307, 0.9091, 0.2539], ["Si", "1a", 0.1449, 0.3566, 0.183], ["Si", "1a", 0.2286, 0.3525, 0.7717], ["Si", "1a", 0.3485, 0.5524, 0.437], ["Si", "1a", 0.4334, 0.5547, 0.0234], ["Si", "1a", 0.6477, 0.3455, 0.6851], ["Si", "1a", 0.7378, 0.3502, 0.2726], ["Si", "1a", 0.8422, 0.5614, 0.9303], ["Si", "1a", 0.9295, 0.5618, 0.5213], ["O", "1a", 0.1993, 0.1362, 0.2475], ["O", "1a", 0.1989, 0.1378, 0.7572], ["O", "1a", 0.3299, 0.7693, 0.5048], ["O", "1a", 0.3296, 0.7797, 0.0159], ["O", "1a", 0.7323, 0.1306, 0.7547], ["O", "1a", 0.7493, 0.125, 0.2606], ["O", "1a", 0.7801, 0.7817, 0.9949], ["O", "1a", 0.795, 0.7747, 0.5023], ["N", "1a", 0.0142, 0.5219, 0.7402], ["N", "1a", 0.1348, 0.5167, 0.3624], ["N", "1a", 0.2914, 0.399, 0.9901], ["N", "1a", 0.4151, 0.3869, 0.6113], ["N", "1a", 0.5176, 0.5062, 0.2425], ["N", "1a", 0.6325, 0.513, 0.8568], ["N", "1a", 0.799, 0.3909, 0.4927], ["N", "1a", 0.912, 0.4018, 0.1081]]}}, "values": {"formation_energy_eV_per_atom": -2.183, "energy_above_hull_meV_per_atom": 0, "cohesive_energy_eV_per_atom": 6.02, "band_gap_eV": 0.36, "gap_is_direct": true, "least_direct_gap_eV": 0.36, "density_g_per_cm3": 6.56, "volume_Å3_per_atom": 12.98, "magnetic_order": "ferromagnetic", "kind_of_order_is_decided_in_this_method": false, "net_moment_μB_per_formula_unit": 7.0, "formation_energy_with_spin_orbit_eV_per_atom": -2.158, "band_gap_with_spin_orbit_eV": 0.0, "dimensions_of_bonding": 3, "is_polar": true, "nearest_neighbours_Å": {"Si–O": 1.61, "Si–N": 1.72, "Am–O": 2.47}, "neighbours": {"Am1, Am2, Am3 and Am4": "6 O at 2.47 to 2.75 Å and 1 N at 2.86 to 2.99 Å", "Si1, Si2, Si3, Si4, Si5, Si6, Si7 and Si8": "1 O at 1.61 to 1.62 Å and 3 N at 1.72 to 1.75 Å [SiON₃ tetrahedron, angles 104 to 117°]", "O1, O2, O3, O4, O5, O6, O7 and O8": "1 Si at 1.61 to 1.62 Å and 3 Am at 2.47 to 2.75 Å", "N1, N2, N3 and N4": "3 Si at 1.72 to 1.75 Å", "N5, N6, N7 and N8": "3 Si at 1.72 to 1.75 Å and 1 Am at 2.86 to 2.99 Å"}, "shortest_distances_of_other_pairs_Å": {"Si–Si": 2.92, "Am–Si": 3.29, "Am–Am": 3.54}, "lowest_mixture_of_other_formulas": [{"formula": "Am5Si3O13", "space_group": "P6_3/m", "share_of_atoms": 0.462, "formation_energy_eV_per_atom": -3.239, "structure_is_by_analogy": true}, {"formula": "Si3N4", "space_group": "P6_3/m", "share_of_atoms": 0.331, "formation_energy_eV_per_atom": -1.283, "structure_is_from": "the Materials Project"}, {"formula": "Am2Si5N8", "space_group": "Pmn2_1", "share_of_atoms": 0.181, "formation_energy_eV_per_atom": -1.312, "structure_is_by_analogy": true}, {"formula": "AmSi2", "space_group": "I4_1/amd", "share_of_atoms": 0.026, "formation_energy_eV_per_atom": -0.57, "structure_is_by_analogy": true}], "energy_above_that_mixture_meV_per_atom": -11}, "notes_on_the_results": {"notes": ["Through its 6 O and 1 N, each Am shares edges with 6 Am and 2 Si, and corners with 5 Si. Through its 1 O and 3 N, each Si shares edges with 0 to 2 Am, and corners with 1 to 4 Am and 6 Si (Si–N–Si 114 to 122°).", "The formation energy is relative to distorted double hcp Am (antiferromagnetic in r²SCAN, unlike the real metal), diamond Si, O₂ molecules and N₂ molecules.", "The relaxed crystal is itself among the listed phases, one built by analogy with a form of EuSi₂O₂N₂.", "The magnetic order is undecided, since the lowest states are too close to rank with confidence.", "The gap depends on the order: in r²SCAN and on the same k-points, another state, with opposed spins and no net moment, has a gap that is 0.13 eV wider.", "The band gap is direct, at Γ. Both edges of the gap belong to the majority spin. The valence bands are as high at the zone-boundary point k = (0, 0.5, 0), to within 0.01 eV. r²SCAN puts the filled 5f levels of americium too high and the empty ones too low, so the real gap may be much wider than r²SCAN's. Here k is in the reciprocal axes of the conventional cell.", "With spin–orbit coupling it has no gap, as the valence and conduction bands, of both spins together, touch."]}, "run_times": {"relaxation_and_ground_state": ["r²SCAN single point, 47 runs (spin-polarised): from 16 s (28 atoms, 36 k-points, light settings) to 2.5 min (28 atoms, 192 k-points) on 16 vCPUs, summing to 39 min.", "r²SCAN relaxation (28 atoms, 60 k-points, spin-polarised, 6 steps): 7.0 min on 16 vCPUs (Intel Xeon).", "r²SCAN single point with band energies, 3 runs (28 atoms, spin-polarised): from 55 s (36 k-points, bands at 16 k-points) to 4.5 min (120 k-points, bands at 202 k-points) on 16 vCPUs (AMD EPYC), summing to 6.9 min.", "r²SCAN+SOC single point with band energies (28 atoms, 36 k-points, bands at 16 k-points): 5.3 min on 16 vCPUs (AMD EPYC).", "Together these used 15 vCPU-hours."]}}